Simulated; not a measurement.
{"formula": "ZnNi4O5", "space_group": "C2/m", "property": "Raman spectrum", "method": {"name": "harmonic modes at Γ, from force constants by displacements in r²SCAN+U, and Raman tensors by perturbation theory in PBEsol, with Placzek's formula for a powder's areas at 532 nm and 300 K, off resonance", "program": "The DFT code, with our own scripts for the modes, their symmetries and their areas", "known_error": "In our tests on 11 magnets with a gap, ten of them with a U, half of 62 measured Raman lines were met within 1.2%, and nine in ten within 3.8%."}, "notes": ["Strongest means of largest area. Widths aren't calculated, and a narrow line may stand taller.", "At third order the DFT code takes a magnet only in a GGA without a U, whose gap is usually far too narrow, and the response may then be several times too large. So the lines' areas, the permittivity and any longitudinal frequency are unsettled, and nothing that rests on them counts as a value.", "Only a few kinds of bond are examined in naming a mode's motion, so it may also stretch others.", "Scattering by magnons is left out.", "The remaining notes are on the crystal's structure and ground state.", "In our tests on oxides of divalent Mn or Ni, the gap in r²SCAN with a U was mostly too narrow, by up to 1.8 eV.", "r²SCAN+U can choose the wrong magnetic order, or give one to a crystal that really has none."], "caution": "Some of these results are doubtful; see the notes after them.", "values": {"lines_allowed_by_symmetry": 12, "strongest_line_cm-1": null, "strongest_line_percent_of_area": null, "strongest_line_efficiency_1e-9_per_cm_per_sr": null, "total_efficiency_1e-9_per_cm_per_sr": null, "lines": [{"frequency_cm-1": 164, "symmetry": "Bg", "area_percent_of_strongest": null, "kinetic_energy_and_motion": "Ni 85%"}, {"frequency_cm-1": 189, "symmetry": "Ag", "area_percent_of_strongest": null, "kinetic_energy_and_motion": "Ni 92%"}, {"frequency_cm-1": 205, "symmetry": "Bg", "area_percent_of_strongest": null, "kinetic_energy_and_motion": "Ni 98%"}, {"frequency_cm-1": 216, "symmetry": "Ag", "area_percent_of_strongest": null, "kinetic_energy_and_motion": "Ni 95%"}, {"frequency_cm-1": 272, "symmetry": "Ag", "area_percent_of_strongest": null, "kinetic_energy_and_motion": "Ni 96%"}, {"frequency_cm-1": 299, "symmetry": "Ag", "area_percent_of_strongest": null, "kinetic_energy_and_motion": "Ni 99%"}, {"frequency_cm-1": 328, "symmetry": "Bg", "area_percent_of_strongest": null, "kinetic_energy_and_motion": "O 96%"}, {"frequency_cm-1": 358, "symmetry": "Ag", "area_percent_of_strongest": null, "kinetic_energy_and_motion": "O 93%; stretches Ni–O"}, {"frequency_cm-1": 379, "symmetry": "Bg", "area_percent_of_strongest": null, "kinetic_energy_and_motion": "O 88%; stretches Ni–O"}, {"frequency_cm-1": 389, "symmetry": "Ag", "area_percent_of_strongest": null, "kinetic_energy_and_motion": "O 95%; stretches Ni–O"}, {"frequency_cm-1": 517, "symmetry": "Ag", "area_percent_of_strongest": null, "kinetic_energy_and_motion": "O 97%; stretches Ni–O"}, {"frequency_cm-1": 524, "symmetry": "Ag", "area_percent_of_strongest": null, "kinetic_energy_and_motion": "O 97%"}], "optical_modes_by_where_symmetry_allows_them": {"Raman": "8Ag + 4Bg", "infrared": "5Au + 10Bu"}, "mean_electronic_permittivity_in_PBEsol": null}, "structure": {"cell": {"a": 9.851, "b": 2.973, "c": 7.268, "beta": 119.47}, "sites": [["Zn", "2a", 0, 0, 0], ["Ni", "4i", 0.2002, 0, 0.799], ["Ni", "4i", 0.4003, 0, 0.5996], ["O", "2c", 0, 0, 0.5], ["O", "4i", 0.2009, 0, 0.3021], ["O", "4i", 0.3989, 0, 0.1023]], "relaxed_in": "r²SCAN+U (U = 2.4 eV on Ni)", "starting_structure": "a calculated one from the Materials Project"}, "ground_state": {"method": "r²SCAN+U", "program": "dft", "energy_above_hull_meV_per_atom": 25, "magnetic_order": "antiferromagnetic"}, "notes_on_the_results": {"notes": ["By the unsettled areas, the line of largest area, at 358 cm⁻¹ and of symmetry Ag, has an efficiency of 3785 × 10⁻⁹ per cm and steradian, and 37% of the area of all the lines. Together, they have 10183 × 10⁻⁹ per cm and steradian.", "In the vibration at 358 cm⁻¹, with the largest move of an atom taken as 0.1 Å, the first-order changes of length include −0.06 to +0.09 Å for Ni–O (2.09 to 2.11 Å long, and changing most at 2.09) and −0.09 to +0.05 Å for Zn–O (2.11 to 2.12 Å long).", "For the three strongest lines by the unsettled areas, the sites with at least 15% of the kinetic energy are: O2 (63%) and O3 (30%) in the Ag line at 358 cm⁻¹; O3 (86%) in the Bg line at 328 cm⁻¹; O3 (67%) and O2 (28%) in the Ag line at 389 cm⁻¹. An element's sites are numbered in the structure's order.", "With a least direct gap of only 0.78 eV in PBEsol, the Raman strengths are rough, and in our test a gap of 1.2 eV gave ZnO the wrong strongest line. They grow fast as a gap narrows, so any error in the gap shows in them, and a laser of 2.33 eV that is near the real gap, or above it, gives other strengths, by resonance.", "A separate calculation of its harmonic spectrum, by frozen waves, found no imaginary mode at its own wavevectors."]}, "run_times": {"this_property": ["r²SCAN+U finite-difference Γ-point phonons with their ground state (20 atoms, 96 k-points, spin-polarised): 21 min on 16 vCPUs (AMD EPYC).", "PBEsol single point, 2 runs (20 atoms, 60 k-points, spin-polarised): 12 s each on 4 vCPUs (AMD EPYC).", "PBEsol single point (20 atoms, 225 k-points, spin-polarised): 11 s on 16 vCPUs (AMD EPYC).", "PBEsol DFPT Raman tensors and χ⁽²⁾ with their ground state (20 atoms, 60 k-points, 576-point k-mesh for the field's response in a reduced basis, spin-polarised): 4.1 h on 32 vCPUs (Intel Xeon).", "PBEsol single point with band energies, 3 runs (20 atoms, 225 k-points, spin-polarised): from 12 s (bands at 15 k-points) to 27 s (bands at 238 k-points) on 16 vCPUs (AMD EPYC), summing to 55 s.", "Together these used 138 vCPU-hours."]}}